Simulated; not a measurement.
{"formula": "Y2ScN3", "space_group": "P-3m1", "property": "phonon spectrum", "method": {"name": "harmonic phonons by finite displacements in r²SCAN", "program": "The DFT code for the forces and phonopy 4.13 for the interpolation, with our own scripts for the force constants and sums", "known_error": "In our tests of r²SCAN on insulators without moments, the highest optical frequency at Γ, without any longitudinal shift, was typically 1.3% from the measured one (91 crystals) and the entropy at 298 K 1.2% (62), with nine in ten within about 6 and 4%, but one soft polar mode was 30% too low."}, "notes": ["The force constants are from frozen waves at 8 distinct wavevectors, on a superlattice that is at least 13 Å across.", "The LO–TO splitting is from Born charges and ε∞ found by perturbation theory with r²SCAN.", "The sums over the modes are given whether or not the crystal survives to each temperature, and leave out anharmonicity and thermal expansion.", "An instability between the calculated wavevectors could be missed, as could a weak one to a uniform strain.", "The Debye temperature is that of a Debye spectrum with the same mean frequency, and can lie far from the usual one, which rests on the sound waves.", "The dispersion's lines are in the reciprocal axes of the conventional cell, and run from Γ up to the wave that doubles the primitive cell. A point with * is interpolated, which is least sure for the lowest branches, and can make a real mode imaginary. At ζ = 0 the longitudinal modes have their shift for that direction."], "caution": "The crystal's structure or ground state is in some doubt; see the notes after the results.", "values": {"has_imaginary_modes": false, "highest_frequency_cm-1": 604, "optical_frequencies_at_gamma_cm-1": [129, 129, 146, 146, 219, 222, 222, 272, 342, 365, 365, 373, 373, 594, 604], "frequencies_at_zone_boundary_cm-1": {"A": [81, 81, 92, 92, 150, 156, 156, 178, 285, 285, 297, 297, 365, 397, 397, 590, 596, 598], "L": [137, 142, 175, 178, 188, 243, 254, 261, 339, 352, 364, 387, 396, 405, 414, 493, 511, 590], "M": [141, 158, 162, 166, 183, 214, 254, 299, 308, 330, 350, 372, 394, 395, 432, 494, 560, 564]}, "dispersion_cm-1": {"(ζ, 0, 0)": {"ζ = 0": [0, 0, 0, 129, 129, 146, 149, 219, 222, 272, 342, 365, 365, 373, 373, 578, 594, 604], "ζ = 1/8*": [64, 68, 115, 132, 147, 154, 167, 252, 258, 266, 331, 355, 367, 386, 388, 579, 588, 590], "ζ = 1/4": [109, 111, 142, 169, 175, 197, 210, 260, 308, 312, 331, 343, 388, 390, 400, 543, 567, 592], "ζ = 3/8*": [134, 142, 156, 175, 180, 216, 254, 275, 321, 334, 351, 352, 380, 402, 419, 505, 557, 582], "ζ = 1/2": [141, 158, 162, 166, 183, 214, 254, 299, 308, 330, 350, 372, 394, 395, 432, 494, 560, 564]}, "(ζ, ζ, 0)": {"ζ = 0": [0, 0, 0, 129, 129, 146, 149, 219, 222, 272, 342, 365, 365, 373, 373, 578, 594, 604], "ζ = 1/6*": [108, 144, 158, 173, 183, 204, 226, 262, 301, 332, 343, 379, 385, 398, 400, 541, 543, 588], "ζ = 1/4": [141, 163, 184, 204, 206, 226, 264, 282, 285, 365, 380, 389, 405, 426, 447, 506, 508, 567], "ζ = 1/3*": [156, 156, 190, 221, 221, 252, 264, 280, 280, 382, 382, 396, 428, 448, 448, 518, 522, 522], "ζ = 1/2": [141, 158, 162, 166, 183, 214, 254, 299, 308, 330, 350, 372, 394, 395, 432, 494, 560, 564]}, "(0, 0, ζ)": {"ζ = 0": [0, 0, 0, 129, 129, 146, 146, 222, 222, 272, 333, 365, 365, 373, 373, 581, 594, 604], "ζ = 1/8*": [25, 25, 42, 125, 125, 148, 148, 228, 228, 260, 340, 354, 354, 382, 382, 583, 593, 604], "ζ = 1/4*": [48, 48, 83, 115, 115, 152, 152, 234, 244, 244, 336, 336, 353, 390, 390, 586, 592, 603], "ζ = 3/8*": [68, 68, 103, 103, 123, 155, 155, 203, 266, 266, 315, 315, 362, 396, 396, 590, 593, 601], "ζ = 1/2": [81, 81, 92, 92, 150, 156, 156, 178, 285, 285, 297, 297, 365, 397, 397, 590, 596, 598]}}, "density_of_states": {"bin_width_cm-1": 40, "percent_of_modes": [0, 1, 3, 11, 13, 8, 9, 7, 9, 12, 9, 2, 4, 5, 7, 0]}, "mean_frequency_cm-1": 317, "mean_frequency_by_element_cm-1": {"Y": 197, "Sc": 239, "N": 423}, "debye_temperature_of_the_mean_frequency_K": 608, "widest_gap_cm-1": 0, "zero_point_energy_meV_per_atom": 59.0, "vibrational_free_energy_meV_per_atom": {"50 K": 59, "100 K": 58, "200 K": 49, "298 K": 33, "600 K": -55, "1000 K": -228}, "vibrational_entropy_J_per_K_mol_atoms": {"50 K": 0.7, "100 K": 3.9, "200 K": 12.3, "298 K": 19.7, "600 K": 35.2, "1000 K": 47.5}, "isochoric_heat_capacity_J_per_K_mol_atoms": {"50 K": 2.1, "100 K": 7.9, "200 K": 16.4, "298 K": 20.2, "600 K": 23.6, "1000 K": 24.4}, "isochoric_specific_heat_at_298_K_J_per_g_K": 0.458, "mean_on_site_force_constant_N_per_m": {"Y": 231, "Sc": 176, "N": 156}, "rms_displacement_along_one_axis_at_298_K_Å": {"Y": 0.056, "Sc": 0.069, "N": 0.068}, "rms_displacement_along_one_axis_at_0_K_Å": {"Y": 0.033, "Sc": 0.043, "N": 0.055}, "rms_displacement_by_axis_at_298_K_Å": {"Y": {"c": 0.059, "perpendicular to c": 0.055}, "Sc": {"c": 0.06, "perpendicular to c": 0.073}, "N": {"c": 0.068, "perpendicular to c": 0.069}}}, "structure": {"cell": {"a": 3.373, "c": 8.256}, "sites": [["Y", "2d", "1/3", "2/3", 0.3266], ["Sc", "1a", 0, 0, 0], ["N", "1b", 0, 0, 0.5], ["N", "2d", "1/3", "2/3", 0.8458]], "relaxed_in": "r²SCAN", "starting_structure": "a calculated one from the Open Quantum Materials Database"}, "ground_state": {"method": "r²SCAN", "program": "dft", "energy_above_hull_meV_per_atom": 51, "magnetic_order": "none"}, "notes_on_the_results": {"notes": ["The optical frequencies at Γ are without the shift of the longitudinal modes, which takes none above the highest.", "The zone's boundary is listed only where a wave doubles the cell. The softest mode there has 93% of its kinetic energy on Y, and moves the atoms mostly perpendicular to c. Y moves furthest.", "The spectrum has no gap wider than 6 cm⁻¹.", "The remaining notes are on the crystal's structure and ground state.", "In r²SCAN, a gap as narrow as this crystal's is often half the real one, or less."]}, "run_times": {"this_property": ["r²SCAN single point, 9 runs (6 atoms, 576 k-points): 11 to 26 s each on 4 vCPUs (AMD EPYC), summing to 3.4 min.", "r²SCAN single point, 39 runs: from 13 s (12 atoms, 288 k-points) to 31 s (24 atoms, 144 k-points) on 16 vCPUs, summing to 15 min.", "r²SCAN DFPT permittivity and Born charges with their ground state (6 atoms, 243 k-points, 1,125-point k-mesh for the density and further k-points of its own for the field's response): 1.8 min on 4 vCPUs (AMD EPYC).", "phonopy, phonon spectrum and thermal properties from given force constants (6 atoms): 2 s on 4 vCPUs (AMD EPYC).", "phonopy, phonon density of states from given force constants (6 atoms): 2 s on 4 vCPUs (AMD EPYC).", "phonopy, phonon dispersion from given force constants (6 atoms): 1 s on 4 vCPUs (AMD EPYC).", "Together these used 4.4 vCPU-hours."]}}